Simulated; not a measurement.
{"material": "amorphous Al₀.₅Mg₀.₅O₀.₉₁N₀.₂₃ on 4H-SiC", "family": "amorphous insulators on GaN and silicon carbide", "design": {"channel": "4H-SiC", "host": "Al", "guest": "Mg", "share": 0.5, "nitrogen": 0.2}, "what": "one periodic stack of amorphous Al₀.₅Mg₀.₅O₀.₉₁N₀.₂₃ and 4H-SiC(0001), with two interfaces", "formula": "Al29Mg29C120H24N15O62Si120", "method": "Quenched from the melt with the learned potential PET-MAD, and partly relaxed in r²SCAN with the channel's inner planes held. The barriers use this stack's line-up, HSE06 edges for the channel, and dielectric-dependent PBE0 edges for the vibrating glass. The channel is two mirrored halves, whose backs are capped with hydrogen and face each other across a gap.", "check_against_measurements": {"summary": "Barriers for holes were compared with 18 photoemission values from three groups, mostly of simple oxides on GaN. A change of insulator within one group's values was 0.63 eV off, against 1.03 eV for predicting no change, but among the metal oxides alone it was hardly better than predicting no change. Barriers for electrons failed the same check (1.6 eV off, no better than no change), and oxynitrides, the interface's own dipole and the other properties are unchecked.", "properties": {"barrier for holes": {"bar": "missed, with an error in a change of 0.63 eV, where 0.5 was allowed and predicting no change gives 1.03", "least_change_taken_as_resolved": "0.65 eV"}}, "failed": {"barrier for electrons": "an error in a change of 1.63 eV, against a bar of 0.50 and 1.60 for predicting no change"}}, "known_limit": "Against 12 measured cases on GaN and SiC, ten of this method's conduction edges were within about 0.8 eV, as often high as low. MgO's was about 3 eV too low, and that of an oxide of Al and Ti 1.5 eV too high. So a change in the barrier for electrons between insulators was no better than predicting none.", "caveats": ["By our own rule, a cell is partly crystallised if its cations' strongest Bragg peak is over half a perfect crystal's. Glassy ones have 0.15 to 0.4 of it, and some lie between.", "The hybrid's gaps of these glasses can miss those of real films by about 2 eV either way. Silica's is 9.9 eV against a measured 8.9 (Afanas'ev and Stesmans, 2000), and MgO's barriers on GaN are 2.3 eV for holes and 0.1 for electrons, against a measured 1.2 and 2.8 (Supardan and colleagues, 2019)."], "why_null": "On GaN, this method put the conduction edge about 3 eV too low for MgO, and 1.5 eV too high for an oxide of Al and Ti, so it gives no barrier for electrons for insulators like those.", "against_photoemission": "This very pair wasn't compared. In the check's Al₂O₃ on 4H-SiC, the insulator's conduction edge over the channel's valence edge is 0.82 eV below one group's measured value, and the barrier for holes is 0.71 eV above one group's measured value. In the check's Al₂Hf₂O₇ on 4H-SiC, the insulator's conduction edge over the channel's valence edge is 0.24 eV below one group's measured value, and the barrier for holes is 1.01 eV above one group's measured value. Nitrogen moves the valence edge, and this design may miss by another amount.", "quench_ps": 13.8, "partly_crystallised": false, "strongest_bragg_peak_of_the_cations": 0.289, "barriers_ev": {"electrons": null, "holes": 1.98}, "r2scan_gap_at_one_k_point_ev": 2.389, "largest_force_left_ev_angstrom": 0.088, "structure_from_learned_potential": {"lattice_angstrom": [[9.228, 5.328, 0.0], [-9.228, 5.328, 0.0], [0.0, 0.0, 45.393]], "sites_fractional": [["Si", 0.9994, 0.5057, 0.6028], ["Si", 0.1705, 0.8475, 0.6058], ["Si", 0.0027, 0.0064, 0.6047], ["Si", 0.1645, 0.348, 0.6047], ["Si", 0.3344, 0.6736, 0.6037], ["Si", 0.3353, 0.1759, 0.6015], ["Si", 0.4992, 0.5035, 0.6033], ["Si", 0.6673, 0.8326, 0.6036], ["Si", 0.5026, 0.0029, 0.6043], ["Si", 0.6664, 0.338, 0.6029], ["Si", 0.8394, 0.6723, 0.6037], ["Si", 0.8341, 0.1711, 0.6039], ["C", 0.1676, 0.6754, 0.591], ["C", 0.3366, 0.0068, 0.5901], ["C", 0.1662, 0.1753, 0.5907], ["C", 0.3338, 0.5073, 0.5895], ["C", 0.5029, 0.837, 0.5901], ["C", 0.5015, 0.3386, 0.5888], ["C", 0.6701, 0.67, 0.5898], ["C", 0.8337, 0.0026, 0.5911], ["C", 0.6674, 0.1701, 0.5903], ["C", 0.8335, 0.5041, 0.5894], ["C", 0.0036, 0.841, 0.5904], ["C", 0.9967, 0.338, 0.5892], ["Si", 0.1668, 0.6684, 0.5487], ["Si", 0.3336, 0.0006, 0.5484], ["Si", 0.1662, 0.1682, 0.5486], ["Si", 0.3332, 0.5011, 0.5483], ["Si", 0.5006, 0.8337, 0.5483], ["Si", 0.5003, 0.3342, 0.5477], ["Si", 0.6672, 0.6673, 0.5482], ["Si", 0.8334, 0.0002, 0.5486], ["Si", 0.6668, 0.1672, 0.5484], ["Si", 0.8332, 0.5005, 0.548], ["Si", 0.0009, 0.8347, 0.5486], ["Si", 0.9993, 0.334, 0.5481], ["C", 0.1667, 0.5, 0.5345], ["C", 0.3333, 0.8333, 0.5345], ["C", 0.1667, 1.0, 0.5345], ["C", 0.3333, 0.3333, 0.5345], ["C", 0.5, 0.6667, 0.5345], ["C", 0.5, 0.1667, 0.5345], ["C", 0.6667, 0.5, 0.5345], ["C", 0.8333, 0.8333, 0.5345], ["C", 0.6667, 1.0, 0.5345], ["C", 0.8333, 0.3333, 0.5345], ["C", 0.0, 0.6667, 0.5345], ["C", 0.0, 0.1667, 0.5345], ["Si", 0.1667, 0.5, 0.4928], ["Si", 0.3333, 0.8333, 0.4928], ["Si", 0.1667, 1.0, 0.4928], ["Si", 0.3333, 0.3333, 0.4928], ["Si", 0.5, 0.6667, 0.4928], ["Si", 0.5, 0.1667, 0.4928], ["Si", 0.6667, 0.5, 0.4928], ["Si", 0.8333, 0.8333, 0.4928], ["Si", 0.6667, 1.0, 0.4928], ["Si", 0.8333, 0.3333, 0.4928], ["Si", 0.0, 0.6667, 0.4928], ["Si", 0.0, 0.1667, 0.4928], ["C", 0.1667, 0.6667, 0.4789], ["C", 0.3333, 0.0, 0.4789], ["C", 0.1667, 0.1667, 0.4789], ["C", 0.3333, 0.5, 0.4789], ["C", 0.5, 0.8333, 0.4789], ["C", 0.5, 0.3333, 0.4789], ["C", 0.6667, 0.6667, 0.4789], ["C", 0.8333, 0.0, 0.4789], ["C", 0.6667, 0.1667, 0.4789], ["C", 0.8333, 0.5, 0.4789], ["C", 0.0, 0.8333, 0.4789], ["C", 0.0, 0.3333, 0.4789], ["Si", 0.1667, 0.6667, 0.4373], ["Si", 0.3333, 0.0, 0.4373], ["Si", 0.1667, 0.1667, 0.4373], ["Si", 0.3333, 0.5, 0.4373], ["Si", 0.5, 0.8333, 0.4373], ["Si", 0.5, 0.3333, 0.4373], ["Si", 0.6667, 0.6667, 0.4373], ["Si", 0.8333, 0.0, 0.4373], ["Si", 0.6667, 0.1667, 0.4373], ["Si", 0.8333, 0.5, 0.4373], ["Si", 0.0, 0.8333, 0.4373], ["Si", 0.0, 0.3333, 0.4373], ["C", 1.0, 0.5, 0.4236], ["C", 0.1667, 0.8333, 0.4236], ["C", 0.0, 0.0, 0.4236], ["C", 0.1667, 0.3333, 0.4236], ["C", 0.3333, 0.6667, 0.4236], ["C", 0.3333, 0.1667, 0.4236], ["C", 0.5, 0.5, 0.4236], ["C", 0.6667, 0.8333, 0.4236], ["C", 0.5, 1.0, 0.4236], ["C", 0.6667, 0.3333, 0.4236], ["C", 0.8333, 0.6667, 0.4236], ["C", 0.8333, 0.1667, 0.4236], ["Si", 1.0, 0.5, 0.3818], ["Si", 0.1667, 0.8333, 0.3818], ["Si", 0.0, 0.0, 0.3818], ["Si", 0.1667, 0.3333, 0.3818], ["Si", 0.3333, 0.6667, 0.3818], ["Si", 0.3333, 0.1667, 0.3818], ["Si", 0.5, 0.5, 0.3818], ["Si", 0.6667, 0.8333, 0.3818], ["Si", 0.5, 1.0, 0.3818], ["Si", 0.6667, 0.3333, 0.3818], ["Si", 0.8333, 0.6667, 0.3818], ["Si", 0.8333, 0.1667, 0.3818], ["C", 0.1667, 0.6667, 0.3679], ["C", 0.3333, 0.0, 0.3679], ["C", 0.1667, 0.1667, 0.3679], ["C", 0.3333, 0.5, 0.3679], ["C", 0.5, 0.8333, 0.3679], ["C", 0.5, 0.3333, 0.3679], ["C", 0.6667, 0.6667, 0.3679], ["C", 0.8333, 0.0, 0.3679], ["C", 0.6667, 0.1667, 0.3679], ["C", 0.8333, 0.5, 0.3679], ["C", 0.0, 0.8333, 0.3679], ["C", 0.0, 0.3333, 0.3679], ["H", 0.1667, 0.6667, 0.3444], ["H", 0.3333, 0.0, 0.3444], ["H", 0.1667, 0.1667, 0.3444], ["H", 0.3333, 0.5, 0.3444], ["H", 0.5, 0.8333, 0.3444], ["H", 0.5, 0.3333, 0.3444], ["H", 0.6667, 0.6667, 0.3444], ["H", 0.8333, 0.0, 0.3444], ["H", 0.6667, 0.1667, 0.3444], ["H", 0.8333, 0.5, 0.3444], ["H", 0.0, 0.8333, 0.3444], ["H", 0.0, 0.3333, 0.3444], ["Si", 0.0023, 0.5022, 0.0], ["Si", 0.1699, 0.8354, 0.0014], ["Si", 0.0037, 0.0031, 0.0011], ["Si", 0.1733, 0.3354, 0.9946], ["Si", 0.3319, 0.671, 0.9997], ["Si", 0.3374, 0.1674, 0.9993], ["Si", 0.5029, 0.5035, 0.9988], ["Si", 0.6681, 0.8391, 0.0003], ["Si", 0.5003, 0.0047, 0.0008], ["Si", 0.6679, 0.3342, 0.9999], ["Si", 0.8329, 0.6679, 0.0015], ["Si", 0.8377, 0.1683, 0.9992], ["C", 0.166, 0.6673, 0.0145], ["C", 0.3341, 0.0015, 0.0146], ["C", 0.1716, 0.1715, 0.0127], ["C", 0.3344, 0.5027, 0.0119], ["C", 0.4996, 0.8363, 0.0136], ["C", 0.5026, 0.3362, 0.0134], ["C", 0.6676, 0.6703, 0.0139], ["C", 0.8359, 0.0029, 0.0143], ["C", 0.6705, 0.1693, 0.0138], ["C", 0.8349, 0.5005, 0.0135], ["C", 0.0017, 0.8343, 0.0143], ["C", 0.0053, 0.3361, 0.0118], ["Si", 0.1665, 0.6664, 0.0559], ["Si", 0.3334, 0.0005, 0.0558], ["Si", 0.168, 0.1686, 0.0547], ["Si", 0.3329, 0.4997, 0.0544], ["Si", 0.4998, 0.8336, 0.0554], ["Si", 0.5002, 0.3339, 0.0551], ["Si", 0.6664, 0.6672, 0.0555], ["Si", 0.8337, 0.0006, 0.0556], ["Si", 0.6676, 0.1672, 0.0554], ["Si", 0.8335, 0.4996, 0.0555], ["Si", 0.0003, 0.8337, 0.0558], ["Si", 0.0016, 0.3337, 0.0545], ["C", 0.1667, 0.5, 0.0692], ["C", 0.3333, 0.8333, 0.0692], ["C", 0.1667, 1.0, 0.0692], ["C", 0.3333, 0.3333, 0.0692], ["C", 0.5, 0.6667, 0.0692], ["C", 0.5, 0.1667, 0.0692], ["C", 0.6667, 0.5, 0.0692], ["C", 0.8333, 0.8333, 0.0692], ["C", 0.6667, 1.0, 0.0692], ["C", 0.8333, 0.3333, 0.0692], ["C", 0.0, 0.6667, 0.0692], ["C", 0.0, 0.1667, 0.0692], ["Si", 0.1667, 0.5, 0.1109], ["Si", 0.3333, 0.8333, 0.1109], ["Si", 0.1667, 1.0, 0.1109], ["Si", 0.3333, 0.3333, 0.1109], ["Si", 0.5, 0.6667, 0.1109], ["Si", 0.5, 0.1667, 0.1109], ["Si", 0.6667, 0.5, 0.1109], ["Si", 0.8333, 0.8333, 0.1109], ["Si", 0.6667, 1.0, 0.1109], ["Si", 0.8333, 0.3333, 0.1109], ["Si", 0.0, 0.6667, 0.1109], ["Si", 0.0, 0.1667, 0.1109], ["C", 0.1667, 0.6667, 0.1248], ["C", 0.3333, 0.0, 0.1248], ["C", 0.1667, 0.1667, 0.1248], ["C", 0.3333, 0.5, 0.1248], ["C", 0.5, 0.8333, 0.1248], ["C", 0.5, 0.3333, 0.1248], ["C", 0.6667, 0.6667, 0.1248], ["C", 0.8333, 0.0, 0.1248], ["C", 0.6667, 0.1667, 0.1248], ["C", 0.8333, 0.5, 0.1248], ["C", 0.0, 0.8333, 0.1248], ["C", 0.0, 0.3333, 0.1248], ["Si", 0.1667, 0.6667, 0.1664], ["Si", 0.3333, 0.0, 0.1664], ["Si", 0.1667, 0.1667, 0.1664], ["Si", 0.3333, 0.5, 0.1664], ["Si", 0.5, 0.8333, 0.1664], ["Si", 0.5, 0.3333, 0.1664], ["Si", 0.6667, 0.6667, 0.1664], ["Si", 0.8333, 0.0, 0.1664], ["Si", 0.6667, 0.1667, 0.1664], ["Si", 0.8333, 0.5, 0.1664], ["Si", 0.0, 0.8333, 0.1664], ["Si", 0.0, 0.3333, 0.1664], ["C", 1.0, 0.5, 0.1802], ["C", 0.1667, 0.8333, 0.1802], ["C", 0.0, 0.0, 0.1802], ["C", 0.1667, 0.3333, 0.1802], ["C", 0.3333, 0.6667, 0.1802], ["C", 0.3333, 0.1667, 0.1802], ["C", 0.5, 0.5, 0.1802], ["C", 0.6667, 0.8333, 0.1802], ["C", 0.5, 1.0, 0.1802], ["C", 0.6667, 0.3333, 0.1802], ["C", 0.8333, 0.6667, 0.1802], ["C", 0.8333, 0.1667, 0.1802], ["Si", 1.0, 0.5, 0.2219], ["Si", 0.1667, 0.8333, 0.2219], ["Si", 0.0, 0.0, 0.2219], ["Si", 0.1667, 0.3333, 0.2219], ["Si", 0.3333, 0.6667, 0.2219], ["Si", 0.3333, 0.1667, 0.2219], ["Si", 0.5, 0.5, 0.2219], ["Si", 0.6667, 0.8333, 0.2219], ["Si", 0.5, 1.0, 0.2219], ["Si", 0.6667, 0.3333, 0.2219], ["Si", 0.8333, 0.6667, 0.2219], ["Si", 0.8333, 0.1667, 0.2219], ["C", 0.1667, 0.6667, 0.2358], ["C", 0.3333, 0.0, 0.2358], ["C", 0.1667, 0.1667, 0.2358], ["C", 0.3333, 0.5, 0.2358], ["C", 0.5, 0.8333, 0.2358], ["C", 0.5, 0.3333, 0.2358], ["C", 0.6667, 0.6667, 0.2358], ["C", 0.8333, 0.0, 0.2358], ["C", 0.6667, 0.1667, 0.2358], ["C", 0.8333, 0.5, 0.2358], ["C", 0.0, 0.8333, 0.2358], ["C", 0.0, 0.3333, 0.2358], ["H", 0.1667, 0.6667, 0.2593], ["H", 0.3333, 0.0, 0.2593], ["H", 0.1667, 0.1667, 0.2593], ["H", 0.3333, 0.5, 0.2593], ["H", 0.5, 0.8333, 0.2593], ["H", 0.5, 0.3333, 0.2593], ["H", 0.6667, 0.6667, 0.2593], ["H", 0.8333, 0.0, 0.2593], ["H", 0.6667, 0.1667, 0.2593], ["H", 0.8333, 0.5, 0.2593], ["H", 0.0, 0.8333, 0.2593], ["H", 0.0, 0.3333, 0.2593], ["O", 0.165, 0.1124, 0.725], ["O", 0.4397, 0.6973, 0.6887], ["O", 0.8521, 0.8114, 0.9177], ["O", 0.2079, 0.3828, 0.7471], ["Mg", 0.6683, 0.3553, 0.7689], ["N", 0.8463, 0.6715, 0.642], ["Al", 0.4208, 0.3803, 0.8512], ["O", 0.3154, 0.3358, 0.8171], ["O", 0.9533, 0.2535, 0.904], ["O", 0.5581, 0.567, 0.8488], ["O", 0.0273, 0.1548, 0.8396], ["Mg", 0.383, 0.8541, 0.8427], ["O", 0.6666, 0.3417, 0.6394], ["Mg", 0.0453, 0.3942, 0.9347], ["O", 0.8291, 0.6644, 0.9652], ["O", 0.8317, 0.0071, 0.7432], ["O", 0.9717, 0.3058, 0.7875], ["Mg", 0.6777, 0.6983, 0.9433], ["Mg", 0.8522, 0.0173, 0.671], ["Mg", 0.3224, 0.5497, 0.8244], ["O", 0.5188, 0.3913, 0.7469], ["Al", 0.9812, 0.3263, 0.6621], ["O", 0.7686, 0.7935, 0.8045], ["O", 0.0189, 0.2166, 0.6895], ["N", 0.6585, 0.9739, 0.6925], ["O", 0.1916, 0.7615, 0.8608], ["O", 0.6694, 0.3323, 0.9632], ["N", 0.9416, 0.8218, 0.8631], ["O", 0.1668, 0.8259, 0.9649], ["Mg", 0.2705, 0.2115, 0.93], ["Al", 0.6716, 0.645, 0.6572], ["O", 0.5141, 0.2871, 0.8496], ["Al", 0.653, 0.5367, 0.724], ["O", 0.4578, 0.2433, 0.914], ["Mg", 0.8225, 0.5031, 0.9415], ["Al", 0.5552, 0.798, 0.7171], ["O", 0.7447, 0.5196, 0.9021], ["Al", 0.5303, 0.1771, 0.942], ["Mg", 0.5353, 0.4511, 0.9053], ["O", 0.8418, 0.161, 0.963], ["Al", 0.1004, 0.442, 0.7655], ["Al", 0.36, 0.0366, 0.6558], ["O", 0.5276, 0.6302, 0.9125], ["O", 0.0392, 0.7073, 0.692], ["Al", 0.2177, 0.6175, 0.8751], ["O", 0.3388, 0.6889, 0.6404], ["Al", 0.8589, 0.8653, 0.7278], ["N", 0.8504, 0.3615, 0.6838], ["Al", 0.8901, 0.6933, 0.8949], ["O", 0.3275, 0.3578, 0.8836], ["Mg", 0.5211, 0.1644, 0.882], ["O", 0.5104, 0.5174, 0.963], ["Al", 0.1642, 0.15, 0.8194], ["O", 0.1981, 0.5834, 0.9136], ["Mg", 0.9193, 0.1103, 0.7795], ["O", 0.2024, 0.7684, 0.753], ["Al", 0.4851, 0.3543, 0.6679], ["Mg", 0.0034, 0.8364, 0.9467], ["O", 0.6235, 0.2212, 0.8014], ["O", 0.3376, 0.0603, 0.7569], ["Mg", 0.4244, 0.1153, 0.8189], ["N", 0.5317, 0.8981, 0.7483], ["Al", 0.0294, 0.6878, 0.7316], ["O", 0.6651, 0.7152, 0.7302], ["Al", 0.1866, 0.7257, 0.7915], ["O", 0.3552, 0.1614, 0.9637], ["Mg", 0.8882, 0.7185, 0.7872], ["Al", 0.6769, 0.1205, 0.8242], ["Mg", 0.3829, 0.4269, 0.771], ["O", 0.7404, 0.0196, 0.8063], ["O", 0.4887, 0.6127, 0.7929], ["Mg", 0.6553, 0.0058, 0.9439], ["Mg", 0.1709, 0.2012, 0.6589], ["O", 0.505, 0.0215, 0.9648], ["Al", 0.8091, 0.4878, 0.663], ["O", 0.0919, 0.085, 0.7846], ["O", 0.0081, 0.9991, 0.9654], ["N", 0.1781, 0.8716, 0.6449], ["O", 0.3963, 0.6973, 0.8578], ["Al", 0.853, 0.392, 0.7223], ["O", 0.6596, 0.8166, 0.6418], ["Al", 0.5216, 0.8494, 0.6618], ["Mg", 0.6225, 0.8348, 0.782], ["Mg", 0.3422, 0.5122, 0.6643], ["O", 0.0049, 0.5145, 0.962], ["O", 0.3397, 0.1805, 0.6386], ["O", 0.1456, 0.4566, 0.8543], ["Mg", 0.3601, 0.5469, 0.9401], ["O", 0.2217, 0.03, 0.8326], ["Mg", 0.1591, 0.6805, 0.6603], ["Al", 0.9211, 0.9466, 0.8901], ["O", 0.0277, 0.5063, 0.738], ["Al", 0.7775, 0.1431, 0.888], ["O", 0.5226, 0.0446, 0.8471], ["O", 0.7298, 0.2312, 0.7406], ["Al", 0.9966, 0.8212, 0.6654], ["N", 0.3296, 0.3386, 0.6899], ["O", 0.7184, 0.5188, 0.8017], ["O", 0.0801, 0.0923, 0.9061], ["Al", 0.0975, 0.8414, 0.8437], ["O", 0.9933, 0.5087, 0.6397], ["N", 0.7654, 0.9655, 0.8764], ["Mg", 0.6612, 0.1685, 0.6692], ["O", 0.3576, 0.881, 0.8001], ["O", 0.1992, 0.5705, 0.7936], ["O", 0.0515, 0.7402, 0.8095], ["Al", 0.1726, 0.2746, 0.7143], ["Al", 0.3813, 0.9203, 0.7603], ["O", 0.8888, 0.867, 0.6894], ["O", 0.8065, 0.5242, 0.7383], ["Al", 0.1428, 0.006, 0.7556], ["Mg", 0.7076, 0.3833, 0.8332], ["O", 0.0069, 0.0083, 0.6416], ["Mg", 0.9886, 0.1354, 0.941], ["O", 0.6656, 0.8488, 0.9643], ["N", 0.5028, 0.5032, 0.6403], ["N", 0.1773, 0.3327, 0.9557], ["Mg", 0.1167, 0.2684, 0.8793], ["O", 0.4651, 0.1671, 0.6844], ["O", 0.3108, 0.6753, 0.9636], ["N", 0.6336, 0.1266, 0.9121], ["O", 0.0223, 0.6924, 0.9192], ["N", 0.6623, 0.5082, 0.6852], ["Al", 0.1587, 0.6811, 0.9428], ["Al", 0.633, 0.6169, 0.8136], ["Mg", 0.3857, 0.2078, 0.7213], ["Mg", 0.9899, 0.3218, 0.8301], ["N", 0.9821, 0.823, 0.7484], ["O", 0.799, 0.2576, 0.8493], ["N", 0.1523, 0.3661, 0.6413], ["Mg", 0.8393, 0.9485, 0.8358], ["Al", 0.6971, 0.0569, 0.7307], ["O", 0.838, 0.1712, 0.6407], ["Mg", 0.5806, 0.7449, 0.8776], ["N", 0.5001, 0.9961, 0.6424]]}, "structure_after_r2scan": {"lattice_angstrom": [[9.228, 5.328, 0.0], [-9.228, 5.328, 0.0], [0.0, 0.0, 45.393]], "sites_fractional": [["Si", 0.9969, 0.5006, 0.6029], ["Si", 0.1682, 0.8426, 0.6059], ["Si", 0.0005, 0.0017, 0.6047], ["Si", 0.1627, 0.3438, 0.6051], ["Si", 0.3335, 0.6694, 0.6036], ["Si", 0.3345, 0.172, 0.6016], ["Si", 0.4976, 0.4991, 0.6036], ["Si", 0.6658, 0.8283, 0.6036], ["Si", 0.5015, 0.9981, 0.6044], ["Si", 0.6648, 0.3332, 0.603], ["Si", 0.837, 0.6671, 0.604], ["Si", 0.8323, 0.1665, 0.6039], ["C", 0.166, 0.6711, 0.5912], ["C", 0.3352, 0.0028, 0.5902], ["C", 0.1653, 0.1715, 0.5909], ["C", 0.3325, 0.5032, 0.5897], ["C", 0.5018, 0.8332, 0.5899], ["C", 0.5002, 0.3348, 0.5889], ["C", 0.6684, 0.6659, 0.5899], ["C", 0.8322, 0.9989, 0.5911], ["C", 0.6661, 0.1662, 0.5903], ["C", 0.8318, 0.5, 0.5894], ["C", 0.0013, 0.8365, 0.5905], ["C", 0.9954, 0.334, 0.5893], ["Si", 0.1664, 0.6677, 0.5488], ["Si", 0.3335, 1.0, 0.5484], ["Si", 0.1661, 0.1677, 0.5487], ["Si", 0.333, 0.5004, 0.5484], ["Si", 0.5006, 0.8331, 0.5483], ["Si", 0.5002, 0.3337, 0.5478], ["Si", 0.667, 0.6665, 0.5484], ["Si", 0.833, 0.9994, 0.5486], ["Si", 0.6666, 0.1665, 0.5484], ["Si", 0.8329, 0.4998, 0.548], ["Si", 0.0005, 0.8339, 0.5486], ["Si", 0.999, 0.3333, 0.5482], ["C", 0.1667, 0.5, 0.5345], ["C", 0.3333, 0.8333, 0.5345], ["C", 0.1667, 1.0, 0.5345], ["C", 0.3333, 0.3333, 0.5345], ["C", 0.5, 0.6667, 0.5345], ["C", 0.5, 0.1667, 0.5345], ["C", 0.6667, 0.5, 0.5345], ["C", 0.8333, 0.8333, 0.5345], ["C", 0.6667, 1.0, 0.5345], ["C", 0.8333, 0.3333, 0.5345], ["C", 0.0, 0.6667, 0.5345], ["C", 0.0, 0.1667, 0.5345], ["Si", 0.1667, 0.5, 0.4928], ["Si", 0.3333, 0.8333, 0.4928], ["Si", 0.1667, 1.0, 0.4928], ["Si", 0.3333, 0.3333, 0.4928], ["Si", 0.5, 0.6667, 0.4928], ["Si", 0.5, 0.1667, 0.4928], ["Si", 0.6667, 0.5, 0.4928], ["Si", 0.8333, 0.8333, 0.4928], ["Si", 0.6667, 1.0, 0.4928], ["Si", 0.8333, 0.3333, 0.4928], ["Si", 0.0, 0.6667, 0.4928], ["Si", 0.0, 0.1667, 0.4928], ["C", 0.1667, 0.6667, 0.4789], ["C", 0.3333, 0.0, 0.4789], ["C", 0.1667, 0.1667, 0.4789], ["C", 0.3333, 0.5, 0.4789], ["C", 0.5, 0.8333, 0.4789], ["C", 0.5, 0.3333, 0.4789], ["C", 0.6667, 0.6667, 0.4789], ["C", 0.8333, 0.0, 0.4789], ["C", 0.6667, 0.1667, 0.4789], ["C", 0.8333, 0.5, 0.4789], ["C", 0.0, 0.8333, 0.4789], ["C", 0.0, 0.3333, 0.4789], ["Si", 0.1667, 0.6667, 0.4373], ["Si", 0.3333, 0.0, 0.4373], ["Si", 0.1667, 0.1667, 0.4373], ["Si", 0.3333, 0.5, 0.4373], ["Si", 0.5, 0.8333, 0.4373], ["Si", 0.5, 0.3333, 0.4373], ["Si", 0.6667, 0.6667, 0.4373], ["Si", 0.8333, 0.0, 0.4373], ["Si", 0.6667, 0.1667, 0.4373], ["Si", 0.8333, 0.5, 0.4373], ["Si", 0.0, 0.8333, 0.4373], ["Si", 0.0, 0.3333, 0.4373], ["C", 1.0, 0.5, 0.4236], ["C", 0.1667, 0.8333, 0.4236], ["C", 0.0, 0.0, 0.4236], ["C", 0.1667, 0.3333, 0.4236], ["C", 0.3333, 0.6667, 0.4236], ["C", 0.3333, 0.1667, 0.4236], ["C", 0.5, 0.5, 0.4236], ["C", 0.6667, 0.8333, 0.4236], ["C", 0.5, 1.0, 0.4236], ["C", 0.6667, 0.3333, 0.4236], ["C", 0.8333, 0.6667, 0.4236], ["C", 0.8333, 0.1667, 0.4236], ["Si", 1.0, 0.5, 0.3818], ["Si", 0.1667, 0.8333, 0.3818], ["Si", 0.0, 0.0, 0.3818], ["Si", 0.1667, 0.3333, 0.3818], ["Si", 0.3333, 0.6667, 0.3818], ["Si", 0.3333, 0.1667, 0.3818], ["Si", 0.5, 0.5, 0.3818], ["Si", 0.6667, 0.8333, 0.3818], ["Si", 0.5, 1.0, 0.3818], ["Si", 0.6667, 0.3333, 0.3818], ["Si", 0.8333, 0.6667, 0.3818], ["Si", 0.8333, 0.1667, 0.3818], ["C", 0.1667, 0.6667, 0.3679], ["C", 0.3333, 0.0, 0.3679], ["C", 0.1667, 0.1667, 0.3679], ["C", 0.3333, 0.5, 0.3679], ["C", 0.5, 0.8333, 0.3679], ["C", 0.5, 0.3333, 0.3679], ["C", 0.6667, 0.6667, 0.3679], ["C", 0.8333, 0.0, 0.3679], ["C", 0.6667, 0.1667, 0.3679], ["C", 0.8333, 0.5, 0.3679], ["C", 0.0, 0.8333, 0.3679], ["C", 0.0, 0.3333, 0.3679], ["H", 0.1667, 0.6667, 0.3444], ["H", 0.3333, 0.0, 0.3444], ["H", 0.1667, 0.1667, 0.3444], ["H", 0.3333, 0.5, 0.3444], ["H", 0.5, 0.8333, 0.3444], ["H", 0.5, 0.3333, 0.3444], ["H", 0.6667, 0.6667, 0.3444], ["H", 0.8333, 0.0, 0.3444], ["H", 0.6667, 0.1667, 0.3444], ["H", 0.8333, 0.5, 0.3444], ["H", 0.0, 0.8333, 0.3444], ["H", 0.0, 0.3333, 0.3444], ["Si", 0.0, 0.498, 0.0004], ["Si", 0.1679, 0.8312, 0.0011], ["Si", 0.0015, 0.9979, 0.0011], ["Si", 0.1705, 0.33, 0.9947], ["Si", 0.33, 0.6668, 0.9997], ["Si", 0.3357, 0.1634, 0.9995], ["Si", 0.5004, 0.4997, 0.9993], ["Si", 0.6664, 0.8346, 0.0003], ["Si", 0.4985, 0.0006, 0.001], ["Si", 0.6653, 0.3301, 0.0], ["Si", 0.8305, 0.6635, 0.0016], ["Si", 0.8355, 0.1646, 0.9994], ["C", 0.1645, 0.664, 0.0145], ["C", 0.3323, 0.9976, 0.0146], ["C", 0.1694, 0.1668, 0.0127], ["C", 0.3321, 0.4989, 0.0121], ["C", 0.4981, 0.8327, 0.0135], ["C", 0.5006, 0.3328, 0.0135], ["C", 0.6659, 0.6669, 0.0141], ["C", 0.8343, 0.9992, 0.0142], ["C", 0.6686, 0.1659, 0.0138], ["C", 0.8328, 0.4968, 0.0136], ["C", 0.0, 0.8303, 0.0143], ["C", 0.0032, 0.3324, 0.0119], ["Si", 0.1662, 0.6659, 0.0557], ["Si", 0.3329, 0.9995, 0.0557], ["Si", 0.1676, 0.1677, 0.0547], ["Si", 0.3324, 0.4991, 0.0544], ["Si", 0.4994, 0.8329, 0.0553], ["Si", 0.4999, 0.3332, 0.0551], ["Si", 0.6662, 0.6668, 0.0555], ["Si", 0.8333, 0.9999, 0.0555], ["Si", 0.6673, 0.1666, 0.0553], ["Si", 0.8331, 0.4989, 0.0555], ["Si", 0.0001, 0.8329, 0.0557], ["Si", 0.0013, 0.3331, 0.0545], ["C", 0.1667, 0.5, 0.0692], ["C", 0.3333, 0.8333, 0.0692], ["C", 0.1667, 1.0, 0.0692], ["C", 0.3333, 0.3333, 0.0692], ["C", 0.5, 0.6667, 0.0692], ["C", 0.5, 0.1667, 0.0692], ["C", 0.6667, 0.5, 0.0692], ["C", 0.8333, 0.8333, 0.0692], ["C", 0.6667, 1.0, 0.0692], ["C", 0.8333, 0.3333, 0.0692], ["C", 0.0, 0.6667, 0.0692], ["C", 0.0, 0.1667, 0.0692], ["Si", 0.1667, 0.5, 0.1109], ["Si", 0.3333, 0.8333, 0.1109], ["Si", 0.1667, 1.0, 0.1109], ["Si", 0.3333, 0.3333, 0.1109], ["Si", 0.5, 0.6667, 0.1109], ["Si", 0.5, 0.1667, 0.1109], ["Si", 0.6667, 0.5, 0.1109], ["Si", 0.8333, 0.8333, 0.1109], ["Si", 0.6667, 1.0, 0.1109], ["Si", 0.8333, 0.3333, 0.1109], ["Si", 0.0, 0.6667, 0.1109], ["Si", 0.0, 0.1667, 0.1109], ["C", 0.1667, 0.6667, 0.1248], ["C", 0.3333, 0.0, 0.1248], ["C", 0.1667, 0.1667, 0.1248], ["C", 0.3333, 0.5, 0.1248], ["C", 0.5, 0.8333, 0.1248], ["C", 0.5, 0.3333, 0.1248], ["C", 0.6667, 0.6667, 0.1248], ["C", 0.8333, 0.0, 0.1248], ["C", 0.6667, 0.1667, 0.1248], ["C", 0.8333, 0.5, 0.1248], ["C", 0.0, 0.8333, 0.1248], ["C", 0.0, 0.3333, 0.1248], ["Si", 0.1667, 0.6667, 0.1664], ["Si", 0.3333, 0.0, 0.1664], ["Si", 0.1667, 0.1667, 0.1664], ["Si", 0.3333, 0.5, 0.1664], ["Si", 0.5, 0.8333, 0.1664], ["Si", 0.5, 0.3333, 0.1664], ["Si", 0.6667, 0.6667, 0.1664], ["Si", 0.8333, 0.0, 0.1664], ["Si", 0.6667, 0.1667, 0.1664], ["Si", 0.8333, 0.5, 0.1664], ["Si", 0.0, 0.8333, 0.1664], ["Si", 0.0, 0.3333, 0.1664], ["C", 1.0, 0.5, 0.1802], ["C", 0.1667, 0.8333, 0.1802], ["C", 0.0, 0.0, 0.1802], ["C", 0.1667, 0.3333, 0.1802], ["C", 0.3333, 0.6667, 0.1802], ["C", 0.3333, 0.1667, 0.1802], ["C", 0.5, 0.5, 0.1802], ["C", 0.6667, 0.8333, 0.1802], ["C", 0.5, 1.0, 0.1802], ["C", 0.6667, 0.3333, 0.1802], ["C", 0.8333, 0.6667, 0.1802], ["C", 0.8333, 0.1667, 0.1802], ["Si", 1.0, 0.5, 0.2219], ["Si", 0.1667, 0.8333, 0.2219], ["Si", 0.0, 0.0, 0.2219], ["Si", 0.1667, 0.3333, 0.2219], ["Si", 0.3333, 0.6667, 0.2219], ["Si", 0.3333, 0.1667, 0.2219], ["Si", 0.5, 0.5, 0.2219], ["Si", 0.6667, 0.8333, 0.2219], ["Si", 0.5, 1.0, 0.2219], ["Si", 0.6667, 0.3333, 0.2219], ["Si", 0.8333, 0.6667, 0.2219], ["Si", 0.8333, 0.1667, 0.2219], ["C", 0.1667, 0.6667, 0.2358], ["C", 0.3333, 0.0, 0.2358], ["C", 0.1667, 0.1667, 0.2358], ["C", 0.3333, 0.5, 0.2358], ["C", 0.5, 0.8333, 0.2358], ["C", 0.5, 0.3333, 0.2358], ["C", 0.6667, 0.6667, 0.2358], ["C", 0.8333, 0.0, 0.2358], ["C", 0.6667, 0.1667, 0.2358], ["C", 0.8333, 0.5, 0.2358], ["C", 0.0, 0.8333, 0.2358], ["C", 0.0, 0.3333, 0.2358], ["H", 0.1667, 0.6667, 0.2593], ["H", 0.3333, 0.0, 0.2593], ["H", 0.1667, 0.1667, 0.2593], ["H", 0.3333, 0.5, 0.2593], ["H", 0.5, 0.8333, 0.2593], ["H", 0.5, 0.3333, 0.2593], ["H", 0.6667, 0.6667, 0.2593], ["H", 0.8333, 0.0, 0.2593], ["H", 0.6667, 0.1667, 0.2593], ["H", 0.8333, 0.5, 0.2593], ["H", 0.0, 0.8333, 0.2593], ["H", 0.0, 0.3333, 0.2593], ["O", 0.1601, 0.0974, 0.7255], ["O", 0.4351, 0.6857, 0.6886], ["O", 0.8451, 0.7968, 0.9172], ["O", 0.1982, 0.3644, 0.7471], ["Mg", 0.657, 0.3327, 0.7687], ["N", 0.8432, 0.6619, 0.6422], ["Al", 0.4129, 0.3581, 0.8504], ["O", 0.3071, 0.3138, 0.8164], ["O", 0.947, 0.2376, 0.904], ["O", 0.55, 0.5446, 0.8483], ["O", 0.0222, 0.1345, 0.8399], ["Mg", 0.3756, 0.8338, 0.8426], ["O", 0.6639, 0.3334, 0.6394], ["Mg", 0.0351, 0.3798, 0.9352], ["O", 0.8247, 0.6568, 0.9653], ["O", 0.8277, 0.9898, 0.7428], ["O", 0.9642, 0.2852, 0.7878], ["Mg", 0.6707, 0.6871, 0.9432], ["Mg", 0.8479, 0.0043, 0.6704], ["Mg", 0.3157, 0.5306, 0.8247], ["O", 0.5077, 0.3721, 0.7469], ["Al", 0.977, 0.3149, 0.6626], ["O", 0.7617, 0.7702, 0.8038], ["O", 0.0136, 0.2027, 0.6895], ["N", 0.6537, 0.9601, 0.6925], ["O", 0.1833, 0.7415, 0.8606], ["O", 0.6663, 0.3261, 0.9633], ["N", 0.936, 0.8074, 0.8628], ["O", 0.1621, 0.8175, 0.9646], ["Mg", 0.2648, 0.1987, 0.9303], ["Al", 0.6689, 0.6336, 0.6577], ["O", 0.5053, 0.2642, 0.8491], ["Al", 0.6431, 0.518, 0.7243], ["O", 0.4524, 0.2305, 0.9138], ["Mg", 0.8191, 0.496, 0.9416], ["Al", 0.5513, 0.784, 0.7169], ["O", 0.7389, 0.5061, 0.902], ["Al", 0.5278, 0.1699, 0.9422], ["Mg", 0.5294, 0.4379, 0.904], ["O", 0.84, 0.1569, 0.9631], ["Al", 0.0911, 0.423, 0.7658], ["Al", 0.3577, 0.0282, 0.6555], ["O", 0.52, 0.6144, 0.9123], ["O", 0.0384, 0.6957, 0.6918], ["Al", 0.2101, 0.5983, 0.8751], ["O", 0.3387, 0.6833, 0.6403], ["Al", 0.8542, 0.8477, 0.7276], ["N", 0.8479, 0.3513, 0.6841], ["Al", 0.8846, 0.6796, 0.8945], ["O", 0.3212, 0.3392, 0.8827], ["Mg", 0.5097, 0.1438, 0.882], ["O", 0.5056, 0.5115, 0.9636], ["Al", 0.1568, 0.1276, 0.8194], ["O", 0.1902, 0.5687, 0.9137], ["Mg", 0.9126, 0.0899, 0.7795], ["O", 0.2023, 0.7531, 0.7526], ["Al", 0.4808, 0.3434, 0.6678], ["Mg", 0.9977, 0.8267, 0.9461], ["O", 0.6154, 0.1972, 0.8011], ["O", 0.3325, 0.0428, 0.7572], ["Mg", 0.4172, 0.0913, 0.8184], ["N", 0.5296, 0.8824, 0.7484], ["Al", 0.0324, 0.6765, 0.7313], ["O", 0.6588, 0.6986, 0.7302], ["Al", 0.1814, 0.7079, 0.7911], ["O", 0.3541, 0.1561, 0.9641], ["Mg", 0.8795, 0.6937, 0.786], ["Al", 0.6701, 0.098, 0.8241], ["Mg", 0.3721, 0.407, 0.7711], ["O", 0.7335, 0.9964, 0.8064], ["O", 0.4813, 0.5923, 0.7929], ["Mg", 0.6535, 0.9993, 0.9442], ["Mg", 0.1669, 0.1924, 0.6585], ["O", 0.5037, 0.0159, 0.965], ["Al", 0.8078, 0.4775, 0.6629], ["O", 0.0828, 0.0615, 0.7849], ["O", 0.0039, 0.9896, 0.9654], ["N", 0.175, 0.8646, 0.6451], ["O", 0.389, 0.6774, 0.8579], ["Al", 0.8455, 0.3779, 0.7228], ["O", 0.657, 0.8089, 0.6416], ["Al", 0.5178, 0.8386, 0.6616], ["Mg", 0.6166, 0.8126, 0.7815], ["Mg", 0.3388, 0.5016, 0.6646], ["O", 0.0016, 0.507, 0.9625], ["O", 0.3399, 0.1752, 0.6387], ["O", 0.1384, 0.4366, 0.8545], ["Mg", 0.353, 0.5349, 0.9403], ["O", 0.2162, 0.0096, 0.8326], ["Mg", 0.158, 0.6722, 0.6597], ["Al", 0.9148, 0.9325, 0.8898], ["O", 0.0185, 0.4919, 0.7393], ["Al", 0.771, 0.1273, 0.8876], ["O", 0.5166, 0.024, 0.8474], ["O", 0.7245, 0.2141, 0.7404], ["Al", 0.9933, 0.8088, 0.6656], ["N", 0.3242, 0.3245, 0.69], ["O", 0.7109, 0.4952, 0.8017], ["O", 0.0742, 0.0767, 0.9065], ["Al", 0.0895, 0.8213, 0.8432], ["O", 0.9885, 0.5014, 0.6397], ["N", 0.7582, 0.9495, 0.8763], ["Mg", 0.6584, 0.1579, 0.6691], ["O", 0.3526, 0.8628, 0.8002], ["O", 0.1924, 0.5515, 0.7937], ["O", 0.0443, 0.7204, 0.8089], ["Al", 0.1663, 0.2581, 0.7142], ["Al", 0.3798, 0.9047, 0.7605], ["O", 0.8843, 0.8534, 0.6892], ["O", 0.7917, 0.502, 0.7391], ["Al", 0.137, 0.9874, 0.7557], ["Mg", 0.6991, 0.3591, 0.8328], ["O", 0.003, 0.0021, 0.6415], ["Mg", 0.9834, 0.1243, 0.941], ["O", 0.6637, 0.8416, 0.9642], ["N", 0.5001, 0.4949, 0.6407], ["N", 0.1722, 0.3232, 0.9559], ["Mg", 0.1108, 0.2512, 0.8795], ["O", 0.4609, 0.1545, 0.6846], ["O", 0.3071, 0.6674, 0.9635], ["N", 0.6294, 0.1161, 0.9121], ["O", 0.0159, 0.6796, 0.9192], ["N", 0.6585, 0.4957, 0.6853], ["Al", 0.1534, 0.6701, 0.9429], ["Al", 0.6259, 0.5942, 0.8131], ["Mg", 0.3783, 0.191, 0.7212], ["Mg", 0.9838, 0.3001, 0.8302], ["N", 0.9776, 0.8044, 0.7479], ["O", 0.7928, 0.238, 0.849], ["N", 0.149, 0.3596, 0.6419], ["Mg", 0.8335, 0.9247, 0.8357], ["Al", 0.694, 0.041, 0.7306], ["O", 0.835, 0.1635, 0.6407], ["Mg", 0.5745, 0.7302, 0.8778], ["N", 0.4978, 0.9877, 0.6425]]}, "definitions": "The barrier for holes is the channel's valence edge less the insulator's, and that for electrons is the insulator's conduction edge less the channel's. By our own rule, the glass's valence edge passes over one filled level for every 20 anions, which in oxides usually puts it 0.2 to 0.7 eV under the highest, and with nitrogen can put it further. Its conduction edge passes over up to as many empty levels that are spread over fewer than ten atoms.", "run_times": ["r²SCAN and HSE06 on the channel's crystal (8 atoms): 8 s on 16 vCPUs (Intel Xeon).", "melt, quench and vibrations of the glass with PET-MAD, 6 runs (128 atoms): 2,380 to 2,779 s each on 4 vCPUs (AMD EPYC).", "r²SCAN relaxation of the glass in the DFT code, 6 runs (128 atoms): 133 to 356 s each on 16 vCPUs (AMD EPYC).", "levels of the glass in the DFT code, once with HSE06 and twice with dielectric-dependent PBE0, 6 runs (128 atoms): 205 to 365 s each on 16 vCPUs (AMD EPYC, Intel Xeon).", "melt and quench of the insulator on the channel with PET-MAD, 10 runs (303 atoms): 618 to 1,662 s each on 16 vCPUs (AMD EPYC, Intel Xeon).", "r²SCAN relaxation of the stack in the DFT code, 10 runs (399 atoms): 177 to 611 s each on 16 vCPUs (Intel Xeon)."]}